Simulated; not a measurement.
{"formula": "Ga2O3", "space_group": "Cmc2_1", "property": "Bader charges", "method": {"name": "r²SCAN, with Bader's analysis of the density", "program": "our DFT code", "known_error": "In our tests on over 100 crystals, our DFT code's and VASP's mean charges of an element differed by 0.01 e in the median, and by about 0.3 e at most, in perchlorates, where our DFT code's match a calculation with all the electrons."}, "notes": ["A Bader charge is not an oxidation state: in a salt it's usually smaller, and in an alloy it also counts how the atoms share the space.", "Our own script averages the atoms' charges, and gives any maximum of the density on a bond between two like atoms of a non-metal or metalloid to those atoms.", "The remaining notes are on the crystal's structure and ground state.", "The gap in r²SCAN is typically 20 to 30% too narrow, by our tests."], "caution": "The crystal's structure or ground state is in some doubt; see the notes after the results.", "structure": {"cell": {"a": 9.959, "b": 5.671, "c": 5.073}, "sites": [["Ga", "8b", 0.1636, 0.1654, 0], ["O", "4a", 0, 0.2419, 0.103], ["O", "8b", 0.2132, 0.1251, 0.6508]], "relaxed_in": "r²SCAN", "starting_structure": "a calculated one from the Alexandria database"}, "values": {"mean_charges_e": {"Ga": 1.97, "O": -1.31}, "mean_basin_volumes_Å3": {"Ga": 9.1, "O": 17.5}}, "ground_state": {"method": "r²SCAN", "program": "our DFT code", "energy_above_hull_meV_per_atom": 98, "magnetic_order": "none"}, "notes_on_the_results": {"notes": ["The remaining notes are on the crystal's structure and ground state.", "The crystal lies 98 meV per atom above another structure of this formula, a measured one (COD 2004987) in space group C2/m."]}, "run_times": {"this_property": ["Our DFT code, r²SCAN single point with Bader charges (10 atoms, 256 k-points): 23 s on 4 vCPUs (Intel Xeon)."]}}